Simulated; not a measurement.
{"formula": "C8H6Br2CdN4", "space_group": "Cmcm", "property": "surface energy and band edges", "of": {"face": "(0 1 1)", "termination": "2 H, with 4 H at 0.12 Å beneath it as cut"}, "method": {"name": "r²SCAN+rVV10 on a slab, with HSE06 for the band edges that are marked so", "program": "dft", "known_error": "In our tests on ten faces, ionisation energies were on average 0.4 eV off in HSE06 and 0.8 in r²SCAN, and up to 1.1 and 1.7 too low (MgO), and seven faces' affinities 0.3 and 0.4 eV off on average, and up to 0.9 and 1.2; the surface energy is untested."}, "notes": ["Layers, chains or molecules can stay where the learned potential left them, with forces under the limit, so the outer atoms' moves are unsure.", "The cut breaks 2.4 Cd–Br (2.73 to 2.81 Å) bonds per nm², for the two new faces together.", "The slab is bare and stoichiometric. A learned potential (PET-OMat) chose its cut and starting positions, from which r²SCAN+rVV10 relaxed it, with its middle held. A reconstruction may have been missed.", "The remaining notes are on the crystal's structure and ground state.", "The gap in r²SCAN+rVV10 is typically 20 to 30% too narrow, by our tests."], "values": {"surface_energy_J_per_m2": 0.2, "ionisation_energy_eV": 6.5, "electron_affinity_eV": 4.5, "ionisation_energy_hse06_eV": 6.92, "electron_affinity_hse06_eV": 4.13, "gap_at_face_eV": 2.0, "tensile_surface_stress_averaged_over_directions_N_per_m": 0.2, "outer_atoms_move_out_from_slab_middle_A": {"H": -0.27}}, "structure": {"cell": {"a": 11.702, "b": 11.861, "c": 7.804}, "sites": [["Cd", "4c", 0, 0.0101, 0.25], ["C", "8g", 0.0629, 0.4904, 0.25], ["C", "8g", 0.1264, 0.3916, 0.25], ["C", "8g", 0.1266, 0.5909, 0.25], ["C", "8g", 0.2446, 0.4008, 0.25], ["N", "8g", 0.2017, 0.9996, 0.25], ["N", "8g", 0.2398, 0.5955, 0.25], ["H", "8g", 0.0855, 0.6727, 0.25], ["H", "8g", 0.0886, 0.3084, 0.25], ["H", "8g", 0.2014, 0.8269, 0.25], ["Br", "8f", 0, 0.1651, 0.5079]], "relaxed_in": "r²SCAN+rVV10", "starting_structure": "a measured one from the Crystallography Open Database", "slab": {"atoms": 252, "thickness_A": 19.6, "surface_cell": {"a": 11.7, "b": 14.2, "gamma": 90.0}}}, "ground_state": {"method": "r²SCAN+rVV10", "program": "dft", "energy_above_hull_meV_per_atom": 310, "magnetic_order": "none"}, "run_times": {"this_property": ["The learned potential PET-OMat, first guess at the structure, which DFT may not use (42 atoms): 12 s on 4 vCPUs (Intel Xeon).", "The learned potential PET-OMat, screening and relaxations of candidate slabs, 4 runs: from 3.9 min (at most 128 atoms, 1 face) to 17 min (at most 128 atoms, 10 faces) on 16 vCPUs, summing to 37 min.", "r²SCAN+rVV10 relaxation in a fixed cell, 8 runs (cell with vacuum): from 35 s (84 atoms, 6 k-points, 8 steps) to 6.6 min (252 atoms, 4 k-points, 14 steps) on 16 vCPUs, summing to 14 min.", "r²SCAN+rVV10 single point, 16 runs: from 7 s (84 atoms, 4 k-points, cell with vacuum) to 1.9 min (252 atoms, 4 k-points, cell with vacuum) on 16 vCPUs, summing to 7.3 min.", "r²SCAN+rVV10 single point with band energies, 5 runs: from 7 s (42 atoms, 3×3×3 k-mesh, bands at 1 k-point) to 3.3 min (252 atoms, 4 k-points, bands at 12 k-points, cell with vacuum) on 16 vCPUs (Intel Xeon), summing to 7.1 min.", "HSE06 single point with band energies (42 atoms, 3×3×3 k-mesh, bands at 1 k-point): 35 s on 16 vCPUs (AMD EPYC).", "HSE06 single point, 4 runs (cell with vacuum): from 37 s to 2.0 min (both of those: 84 atoms, 4 k-points) on 16 vCPUs, summing to 6.1 min.", "Together these used 19 vCPU-hours.", "These runs were for 4 cuts of its faces together."]}}